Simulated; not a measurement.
{"material": "anatase TiO₂ with 1 Mg for Ti and 2 interstitial H in 8 formula units, in the lowest arrangement found, stress-free", "wanted": "its permittivity, soft modes and gap, as a capacitor's dielectric", "series": ["anatase TiO₂ with 1 Mg for Ti in 8 formula units, made neutral, in the lowest arrangement found, stress-free: what makes it neutral changes", "anatase TiO₂ with n times 1 Mg for Ti and 2 interstitial H, in the lowest arrangement found, stress-free: the share changes", "anatase TiO₂ with 1 M for Ti and 2 interstitial H in 8 formula units, in the lowest arrangement found, stress-free: M changes"], "method": "Plane-wave PAW DFT in VASP 6.6.1 (a patched build, r10), at 0 K and without spin, in a neutral periodic cell, Ti₇MgH₂O₁₆. It has a cutoff of 600 eV, mostly the GW potentials, a correction for Pulay stress, and 8 k-points, moved a quarter of a step off Γ. The learned potential PET-MAD relaxed all 78 distinct arrangements of the added and missing atoms. It then searched for distortions from 222 shaken starts, and PBEsol relaxed its lowest 6 minima and went on from the lowest. The arrangements had two searches, of which the second and longer favoured symmetric ones, and replaced the first only if PBEsol put it 3 meV per formula unit lower. Each functional relaxed the atoms and the lattice itself, and went on downhill wherever a vibration at Γ was unstable, alone or with a strain, whose stiffness was taken from the learned potential. So only distortions with this cell's period were tried. Force constants are by central differences: along all 75 directions in PBEsol, and along the soft and polar ones (16 in r²SCAN+rVV10 and 18 in the LDA) in the others, with PBEsol's between the rest. Optical permittivities and Born charges are by perturbation theory, which VASP doesn't have for meta-GGAs. So each permittivity that is labelled r²SCAN+rVV10 has that functional's structure and forces, but PBEsol's optical part and Born charges on that structure. For fields of 1 MV/cm, the atoms are relaxed at fixed strain under the field's forces on their zero-field Born charges, with the symmetry that the field leaves. Gaps are on a finer mesh through Γ. A hybrid's is for the r²SCAN+rVV10 structure, as PBEsol's gap there plus the hybrid's change from it on a coarse mesh. The dielectric-dependent hybrid is PBE0 with its share of exact exchange set to 1 over PBEsol's mean optical permittivity there.", "definitions": "Permittivities are relative and at fixed strain, for one domain with classical ions at 0 K, and have no part from moving walls, hopping defects or carriers. a, b and c are the conventional axes of the ideal anatase structure, as this cell deforms them. Where it shears them, values along a, b and c are along the three perpendicular directions that lie nearest to them. A mean is a third of the trace. A numerical range is for every force constant being 0.1 eV/Å² stiffer or softer, and a permittivity is given as over a value where a direction that carries a dipole is too flat to resolve. The permittivity between two fields is the change in electric displacement over the change in field, each applied to the relaxed cell. An axis's soft mode is the lowest transverse vibration that gives at least a tenth of the ions' permittivity along it, or else the one that gives most. Where several give about a tenth, a slight change in the forces can change which that is. A negative frequency is an imaginary one. A polar distortion is one that allows a polarisation which the ions on their ideal sites wouldn't, and may be only a dopant's off-centring. Shifts are from the nearest ideal sites, less the anions' mean shift. Their polarisation has no part from the electrons, and includes that of the atoms that move around a dopant or vacancy, which isn't ferroelectricity. Space groups hold within 0.012 Å, and coordinations are Hoppe's effective ones. A cell's framework is the bonds of the cations on Ti's sites, up to 1.3 times each one's mean length. The cell counts as its phase while it keeps most of the ideal framework's bonds, gains few others, and keeps roughly its shape, so it may be tilted, distorted, or rebuilt around a dopant.", "known_errors": ["Against measurements, where the first method is judged by marks that were set beforehand. In these checks alone, a cell with any polar distortion counts as having a 1/ε of 0, since none of the measured crystals is ferroelectric.", "1/ε of rutile, anatase, SnO₂ and GeO₂ at room temperature, in r²SCAN+rVV10, PBEsol and the LDA: 7 values are off by a mean 27%, 31% and 21%, or with signs −23%, −31% and −19% (mark 20%). That misses.", "1/ε of rutile, titanates and BaZrO₃ under 50 K, in r²SCAN+rVV10, PBEsol and the LDA: 6 values are off by a mean 32%, 49% and 31%, or with signs −27%, −49% and −2.7% (mark 20%). That misses.", "1/ε between undoped oxides or their axes, in r²SCAN+rVV10, PBEsol and the LDA: 20 changes are off by 23%, 24% and 26% of their mean size (mark 50%); the sign is right in 20, 20 and 20 of 20 (mark 80%). That passes. Scored again afterwards, with each polar cell's own permittivity: 20 changes are off by 24%, 26% and 26% of their mean size; the sign is right in 20, 19 and 20 of 20.", "1/ε with doping or alloying, in rutile, perovskites and MgO, where Al in rutile has only a sign, in r²SCAN+rVV10, PBEsol and the LDA: 7 changes are off by 132%, 122% and 136% of their mean size (mark 50%); the sign is right in 8, 5 and 7 of 10 (mark 80%). That misses. Scored again afterwards, with each polar cell's own permittivity: 7 changes are off by 62%, 72% and 63% of their mean size; the sign is right in 8, 6 and 7 of 10.", "SrTiO₃'s permittivity between ±1 MV/cm at room temperature, from a fit that is probably extrapolated, and which of two directions in rutile a field lowers more, in r²SCAN+rVV10, PBEsol and the LDA: 1 value is off by 39%, 54% and 17%, or with signs 39%, 54% and 17% (mark 30%); the sign is right in 1, 1 and 1 of 1 (mark 100%). That misses.", "Undoped oxides' soft modes at room temperature, in r²SCAN+rVV10, PBEsol and the LDA: 11 values are off by a mean 17%, 27% and 15%, or with signs −14%, −27% and −9% (mark 15%). That misses.", "Undoped oxides' lattice constants at room temperature, in r²SCAN+rVV10, PBEsol and the LDA: 12 values are off by a mean 0.2%, 0.3% and 1.2%, or with signs −0.2%, −0.3% and −1.2% (mark 0.5%). That passes.", "Undoped oxides' optical permittivity, which for the first method is PBEsol's on its structure, in r²SCAN+rVV10, PBEsol and the LDA: 7 values are off by a mean 15%, 16% and 15%, or with signs 15%, 16% and 15% (mark 10%). That misses.", "Undoped oxides' gaps, mostly optical ones, in HSE06, the dielectric-dependent hybrid, r²SCAN+rVV10, PBEsol and the LDA: 18 values are off by a mean 8%, 6%, 29%, 42% and 40%, or with signs −2.6%, 3.0%, −29%, −42% and −40% (mark 10%); 11 changes are off by 38%, 20%, 38%, 48% and 43% of their mean size (mark 50%); the sign is right in 10, 11, 10, 9 and 10 of 11 (mark 80%). That passes.", "A ferroelectric cell's permittivity is that of one frozen domain. So a dopant or strain that makes it more polar can lower it here, and yet raise it at room temperature, by bringing the Curie point nearer. No such permittivity has a check against measurements.", "A finer k-mesh moved a soft mode's force constant by up to 0.1 eV/Å² in rutile, anatase and SrTiO₃, which is about 3% of a permittivity of 100, and 30% of one of 1,000. Equivalent axes can differ by as much. Four cases were repeated whole on finer meshes, which moved their gaps by under 1%.", "In the first 63 repeats in Quantum ESPRESSO, with other potentials, PBEsol's 1/ε differed by a median 3%. Soft crystals differed more: KTaO₃'s permittivity was about 330 here and 2,500 there, and BaO's 109 and 75.", "A doped cell is one arrangement, and not an average over them. So the arrangement, and the cell's shape, can decide the sign of a change, and of a trend with the share.", "The learned potential slightly favours polar forms. Of the first 135 cells that were searched again from another seed, two ended lower, by 1 and 4 meV per formula unit. "], "static_permittivity_along_a_b_c": {"r²SCAN+rVV10": [61.7, 65.0, 22.8], "PBEsol": [64.1, 68.3, 23.7], "LDA": [45.3, 46.4, 21.6]}, "mean_static_permittivity": {"r²SCAN+rVV10": 49.8, "PBEsol": 52.0, "LDA": 37.8}, "optical_permittivity_along_a_b_c": {"PBEsol on the r²SCAN+rVV10 structure": [6.27, 6.26, 5.44], "PBEsol": [6.28, 6.27, 5.43], "LDA": [6.34, 6.33, 5.45]}, "along b (the most polarisable axis in PBEsol)": {"static_permittivity's_numerical_range": {"r²SCAN+rVV10": [62.7, 67.6], "PBEsol": [65.7, 71.5], "LDA": [45.6, 47.3]}, "permittivity_between_fields_of_±1_MV_per_cm": {"r²SCAN+rVV10": 61.8, "PBEsol": 63.1, "LDA": 45.8}, "polarisation_gained_in_each_field_uC_per_cm2": {"r²SCAN+rVV10": [5.87, 4.9], "PBEsol": [5.83, 5.17], "LDA": [4.02, 3.92]}, "energy_stored_in_each_field_J_per_cm3": {"r²SCAN+rVV10": [2.86, 2.33], "PBEsol": [2.81, 2.46], "LDA": [2.0, 1.93]}}, "soft_mode_along_a_b_c_per_cm": {"r²SCAN+rVV10": [113, 110, 248], "PBEsol": [104, 101, 241], "LDA": [132, 130, 313]}, "its_share_of_the_ions'_permittivity": {"r²SCAN+rVV10": [0.25, 0.27, 0.14], "PBEsol": [0.33, 0.36, 0.14], "LDA": [0.15, 0.16, 0.26]}, "the_cell's_lowest_and_highest_optical_vibration_per_cm": {"PBEsol": [80, 2985]}, "gap_eV": {"r²SCAN+rVV10": 2.44, "PBEsol": 2.07, "LDA": 2.07, "HSE06": 3.59, "dielectric-dependent hybrid": 3.56}, "dielectric-dependent_hybrid's_share_of_exact_exchange": 0.167, "space_group": {"r²SCAN+rVV10": "P1, whose arrangement is itself polar", "PBEsol": "P1, whose arrangement is itself polar", "LDA": "P1, whose arrangement is itself polar"}, "a_b_c_A": {"r²SCAN+rVV10": [3.767, 3.768, 9.629], "PBEsol": [3.757, 3.757, 9.685], "LDA": [3.724, 3.724, 9.591]}, "angles_deg": {"r²SCAN+rVV10": [90.4, 89.7, 90.0], "PBEsol": [90.3, 89.8, 90.0], "LDA": [90.3, 89.8, 90.0]}, "volume_per_formula_unit_A3": {"r²SCAN+rVV10": 34.17, "PBEsol": 34.17, "LDA": 33.25}, "mean_polar_shift_of_Ti_along_a_b_c_A": {"r²SCAN+rVV10": [-0.005, -0.035, 0.002], "PBEsol": [-0.006, -0.031, 0.002], "LDA": [-0.005, -0.027, 0.001]}, "polarisation_of_the_ions'_shifts_by_formal_charges_uC_per_cm2": {"r²SCAN+rVV10": 3.5, "PBEsol": 3.3, "LDA": 3.5}, "what_explains_them_in_r²SCAN+rVV10": {"by_element": {"Ti": {"mean_bond_A": 1.943, "shortest_bond_A": 1.84, "coordination": 5.8, "largest_shift_A": 0.14, "mean_PBEsol_born_charge_along_a_b_c_e": [6.3, 6.29, 5.12]}, "Mg": {"mean_bond_A": 2.036, "shortest_bond_A": 2.003, "coordination": 6.0, "largest_shift_A": 0.03, "mean_PBEsol_born_charge_along_a_b_c_e": [2.21, 2.19, 2.53]}, "O": {"largest_shift_A": 0.57, "mean_PBEsol_born_charge_along_a_b_c_e": [-3.0, -2.99, -2.45]}, "H": {"mean_bond_A": 0.987, "shortest_bond_A": 0.986, "coordination": 1.0, "largest_shift_A": 0.57, "mean_PBEsol_born_charge_along_a_b_c_e": [0.81, 0.79, 0.42]}}, "framework's_bonds": {"ideal": 48, "lost": 0, "new": 0}, "valence_edge": {"over_the_mean_potential_at_the_oxygen_cores_eV": 122.46, "elements'_shares": {"O": 0.97}}, "conduction_edge": {"over_the_mean_potential_at_the_oxygen_cores_eV": 124.91, "elements'_shares": {"Ti": 0.98}}}, "changes": {"from": "anatase TiO₂, stress-free", "1000 over the mean static permittivity": {"r²SCAN+rVV10": -0.9, "PBEsol": -0.1, "LDA": 4.1, "methods_agree_on_the_sign": "no"}, "the permittivity between fields of ±1 MV/cm along the most polarisable axis": {"r²SCAN+rVV10": 4.5, "PBEsol": 0.5, "LDA": -7.3, "methods_agree_on_the_sign": "no"}, "the gap, in eV": {"r²SCAN+rVV10": -0.11, "PBEsol": -0.07, "LDA": -0.04, "HSE06": -0.1, "dielectric-dependent hybrid": 0.06, "methods_agree_on_the_sign": "no"}}, "r²SCAN+rVV10_structure": {"cell_A": [[3.766, 3.767, -0.003], [3.767, -3.768, 0.022], [-0.024, 0.031, -9.629]], "fractional_positions": {"Ti": "0.9878 0.4972 0.4921; 0.4926 0.0117 0.5012; 0.2411 0.2435 0.2478; 0.9802 0.9962 0.9999; 0.2432 0.7754 0.7495; 0.7399 0.7529 0.2521; 0.4941 0.4925 0.0066", "Mg": "0.7500 0.2449 0.7502", "O": "0.9893 0.4991 0.2933; 0.0787 0.4338 0.7124; 0.9467 0.9336 0.7947; 0.4903 0.9979 0.2912; 0.2363 0.2476 0.0396; 0.2474 0.2557 0.4506; 0.4376 0.0515 0.7052; 0.9910 0.9984 0.2088; 0.2315 0.7559 0.5443; 0.2509 0.7476 0.9554; 0.5675 0.5732 0.7886; 0.7477 0.2534 0.5362; 0.7474 0.7414 0.0496; 0.7361 0.7513 0.4604; 0.7345 0.2419 0.9642; 0.4887 0.4984 0.2064", "H": "0.2092 0.3026 0.7088; 0.7003 0.7025 0.7909"}}, "run_times": ["a search with the learned potential PET-MAD (26 atoms): 216 s on 16 vCPUs (AMD EPYC).", "a search with the learned potential PET-MAD (26 atoms): 182 s on 32 vCPUs (Intel Xeon).", "PBEsol relaxation in VASP, 7 runs (26 atoms): 145 to 329 s each on 16 vCPUs (AMD EPYC, Intel Xeon).", "PBEsol forces on displaced atoms in VASP, 7 runs (26 atoms): 656 to 1,010 s each on 16 vCPUs (AMD EPYC, Intel Xeon).", "r²SCAN+rVV10 relaxation in VASP (26 atoms): 986 s on 16 vCPUs (AMD EPYC).", "PBEsol permittivity and Born charges by perturbation theory in VASP, 2 runs (26 atoms): 530 to 555 s each on 16 vCPUs (AMD EPYC).", "r²SCAN+rVV10 forces on displaced atoms in VASP, 5 runs (26 atoms): 699 to 995 s each on 16 vCPUs (AMD EPYC, Intel Xeon).", "r²SCAN+rVV10 relaxation under constant forces in VASP, 2 runs (26 atoms): 696 to 954 s each on 16 vCPUs (AMD EPYC, Intel Xeon).", "r²SCAN+rVV10 levels on a fine mesh in VASP (26 atoms): 458 s on 16 vCPUs (AMD EPYC).", "PBEsol relaxation under constant forces in VASP, 2 runs (26 atoms): 134 to 205 s each on 16 vCPUs (AMD EPYC, Intel Xeon).", "PBEsol levels on a fine mesh in VASP, 2 runs (26 atoms): 303 to 379 s each on 16 vCPUs (AMD EPYC).", "LDA relaxation in VASP (26 atoms): 229 s on 16 vCPUs (AMD EPYC).", "LDA forces on displaced atoms in VASP, 4 runs (26 atoms): 72 to 723 s each on 16 vCPUs (AMD EPYC, Intel Xeon).", "LDA permittivity and Born charges by perturbation theory in VASP (26 atoms): 420 s on 16 vCPUs (AMD EPYC).", "LDA relaxation under constant forces in VASP, 2 runs (26 atoms): 109 to 171 s each on 16 vCPUs (AMD EPYC, Intel Xeon).", "LDA levels on a fine mesh in VASP (26 atoms): 330 s on 16 vCPUs (AMD EPYC).", "HSE06 single point in VASP (26 atoms): 853 s on 32 vCPUs (AMD EPYC).", "dielectric-dependent hybrid single point in VASP (26 atoms): 472 s on 32 vCPUs (AMD EPYC)."]}